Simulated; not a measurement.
{"formula": "Si", "space_group": "Fd-3m", "property": "point defect", "of": {"defect": "Si vacancy"}, "method": {"name": "r²SCAN supercell at one k-point, searched from several starting structures in PBEsol, corrected for its size, and set against HSE06's band edges, with the energies from a larger supercell of 256 atoms", "program": "VASP 6.6.1, with our DFT code for the band edges and the permittivity, and pydefect 0.10.1 for the correction", "known_error": "This sort of defect wasn't checked systematically, but donors' levels deeper than 0.1 eV were 0.4 eV from measured ones on average, and anion vacancies' 0.6 eV; formation energies were 0.5 eV off for Schottky and Frenkel pairs, nearly all in halides, and a like calculation of neutral oxygen vacancies was 0.8 eV off; those tests had no larger supercell. None of our checks against measurement used the larger supercell that is used here, or its k-point."}, "caution": "Some of these results are doubtful; see the notes after them.", "values": {"host_band_gap_eV": 1.15, "stable_charges": null, "transition_levels": [{"charges": "+2/+1", "above_valence_band_eV": null, "below_conduction_band_eV": null}, {"charges": "+1/0", "above_valence_band_eV": null, "below_conduction_band_eV": null}, {"charges": "0/-1", "above_valence_band_eV": 0.85, "below_conduction_band_eV": 0.3}], "formation_energy_with_fermi_level_at_valence_band_top_eV": {"+2": null, "+1": null, "0": 4.07, "-1": 4.92, "-2": 6.09, "-3": 7.72}, "formation_energy_with_fermi_level_in_mid_gap_eV": 4.07, "growth_for_these_energies": {"favours_the_defect": "most", "chemical_potentials_from_elements_at_0_K_eV": {"Si": 0.0}}, "unpaired_electrons": {"+2": 0, "+1": 1, "0": 0, "-1": 1}}, "structure": {"origin_choice": 2, "cell": {"a": 5.444}, "sites": [["Si", "8a", 0.125, 0.125, 0.125]], "relaxed_in": "r²SCAN", "starting_structure": "a measured one from the Crystallography Open Database"}, "ground_state": {"method": "r²SCAN", "program": "our DFT code", "energy_above_hull_meV_per_atom": 0, "magnetic_order": "none"}, "notes_on_the_results": {"notes": ["In silicon the first supercell misses the pairing of the vacancy's bonds. The larger one starts from its structures, and may miss that too, so +1 can come out stable, which it isn't.", "Charges from +2 to −4 were calculated, in a supercell of 54 atoms whose images lie 11.5 Å apart. There, at one mean-value k-point, away from Γ, VASP relaxed 24 defect structures with PBEsol, and then, with r²SCAN, the best at each charge that the defect held. A relaxation stops, often at its first step in the second functional, once it is predicted to gain under 4 meV more in the first or 8 meV in the second, and that gain is counted. One that runs out of steps may have up to 50 meV left. The size correction (after Kumagai and Oba) uses a static permittivity of 11.7.", "Aligned by the mean electrostatic potential, HSE06's valence-band top lies 0.27 eV below r²SCAN's, and its conduction-band bottom 0.09 eV above r²SCAN's, whose gap is 0.79 eV with the supercell's settings. Unless it is said below, a deep level stays put while those edges move, so its depth changes by that edge's shift.", "With r²SCAN, VASP also relaxed the states that come within 1 eV of being stable in a larger supercell, of 256 atoms whose images lie 18.9 Å apart, and corrected them likewise. That changed their energies by +0.02 eV at +2, +0.36 eV at +1, +0.22 eV at 0, +0.22 eV at −1, +0.16 eV at −2 and +0.12 eV at −3. That cell is body-centred cubic, and its one k-point, the zone's corner P, at (¼, ¼, ¼), keeps the whole symmetry of a tetrahedral site. The first cell's k-point doesn't, and so it splits degenerate levels, and can lower a defect's energy and distort it falsely. So a distortion that is described here may be partly or wholly false. The results include those changes, while the structures and the energy of any state that wasn't run there are the first cell's. Counting from the valence-band top, the first cell alone gave (+1/0) at 0.47 eV; (0/−1) at 0.85 eV. Not all of that is settled. A still larger cell might move (+1/0) and the formation energy by up to as much again, either way.", "The structure changes from the first supercell to the larger, by about 0.5 Å at a charge of 0. So the energy at such a charge is that of the new form, while any structure that is described for it is the first cell's, which a larger crystal may not have.", "So near a band edge, and at so high a charge, (+2/+1) may not lie in the gap at all, given the error of the correction for the cell's size. That leaves the list of stable charges and the level (+2/+1) unsettled.", "At a charge of 0, its 4 nearest Si (at first 2.36 Å away) move by up to 0.2 Å outwards and 0.3 Å inwards. At a charge of −1, with one unpaired electron and 46% of the atoms' spin on two Si, its 4 nearest Si (at first 2.36 Å away) move by up to 0.4 Å inwards. At a charge of +1, with one unpaired electron and 66% of the atoms' spin on two Si, its 4 nearest Si (at first 2.36 Å away) move about 0.1 Å outwards. At a charge of +2, its 4 nearest Si (at first 2.36 Å away) move by 0.1 to 0.3 Å outwards.", "No figures are given for its capture of an electron at a charge of +1, since the atoms' relaxation between the two charges was calculated only in the first supercell, whose k-point can distort them falsely.", "This method gives each carrier all of its band edge's move from r²SCAN to HSE06, or none of it, though a carrier may really take a part. Carriers that several atoms near the defect share, or that spread widely only in the larger supercell, are given none, which may leave the calculated state too low at a charge of +2 and +1. Carriers in a wide orbital are given all of it, which raises the calculated state by 0.1 eV at a charge of −3 and 0.2 eV at −4, and may be too much. So the energy at a charge of +2 or +1 turns on that, and isn't settled. That leaves the list of stable charges and the levels (+2/+1) and (+1/0) unsettled.", "These numbers aren't settled, and are only for information. The charges that came out stable are +2, +1, 0 and −1. With the Fermi level at the valence-band top, the formation energy came out at 3.55 eV at a charge of +2 and 3.74 eV at +1. Counted from the valence-band top, the runs put the level (+2/+1) at 0.19 eV and the level (+1/0) at 0.33 eV.", "With the Fermi level at the valence-band top, the formation energy is 9.66 eV at a charge of −4. By these runs that charge is never stable, and in a larger cell the defect may not keep it.", "At a charge of −2 and −3, where it isn't stable, the last carriers may be the band's own, which only so small a cell holds near the defect. The size correction reaches 1.9 eV in the first supercell, so the energy at a charge of −3 is less sure.", "The remaining notes are on the crystal's structure and ground state.", "At its size, the gap in r²SCAN is typically 20 to 40% too narrow, by our tests, and can be under half the real one."]}, "run_times": {"this_property": ["Our DFT code, r²SCAN single point (2 atoms, 6×6×6 k-mesh): 5 s on 4 vCPUs (Intel Xeon).", "Our DFT code, HSE06 single point with band energies (2 atoms, 7×7×7 k-mesh, bands at 3 k-points): 4 s on 16 vCPUs (Intel Xeon).", "Our DFT code, r²SCAN single point with band energies (2 atoms, 432 k-points, bands at 4 k-points): 5 s on 4 vCPUs (Intel Xeon).", "Our DFT code, r²SCAN DFPT Γ-point phonons, permittivity and Born charges with their ground state (2 atoms, 7×7×7 k-mesh, 12×12×12 k-mesh for the density and further k-points of its own for the field's response): 14 s on 4 vCPUs (Intel Xeon).", "pydefect, finite-size charge corrections, 32 runs: 2 to 5 s each on 4 vCPUs (AMD EPYC), summing to 88 s.", "Its runs, timed or not, include those on the perfect crystal, and any on an element, but not those behind its hull of competing phases."]}}